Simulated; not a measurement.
{"formula": "YZnF5", "space_group": "C2/c", "property": "band gap under pressure", "method": {"name": "r²SCAN, from cells of slightly less and more volume with the shape and atoms relaxed, at 0 K", "program": "dft", "known_error": "In our tests of r²SCAN on nine mostly stiff crystals without moments, the gap's dE/d ln V was on average 1.0 eV from the measured one and its dE/dP 7 meV per GPa, though a soft crystal's error per GPa can be many times that."}, "notes": ["The remaining notes are on the crystal's structure and ground state.", "The gap of a halide in r²SCAN is typically 25 to 35% too narrow, by our tests."], "caution": "Some of these results are doubtful; see the notes after them.", "structure": {"cell": {"a": 8.953, "b": 6.641, "c": 7.505, "beta": 114.47}, "sites": [["Y", "4e", 0, 0.4451, 0.25], ["Zn", "4a", 0, 0, 0], ["F", "4e", 0, 0.1073, 0.25], ["F", "8f", 0.0108, 0.3134, 0.9648], ["F", "8f", 0.2391, 0.0275, 0.6247]], "relaxed_in": "r²SCAN", "starting_structure": "a calculated one from the Alexandria database"}, "values": {"gap_slope_with_pressure_meV_per_GPa": 7.9, "gap_slope_with_log_volume_eV": -0.76, "least_direct_gap_slope_with_log_volume_eV": -0.77, "hydrostatic_bulk_modulus_GPa": 96.2}, "ground_state": {"method": "r²SCAN", "program": "dft", "energy_above_hull_meV_per_atom": 65, "band_gap_eV": 5.92, "magnetic_order": "none"}, "notes_on_the_results": {"notes": ["With 2% less and more volume (steps of 0.02 in ln V), and the shape and atoms relaxed, the pressure changes by +1.99 and −1.86 GPa, which is a bulk modulus of 96.2 GPa. Each 1% of volume changes a by 0.28%, b by 0.40% and c by 0.34%, and the angles too.", "The r²SCAN gap changes by +13 meV when squeezed and by −18 meV when stretched, so dE/d ln V is −0.76 eV and dE/dP is 7.9 meV per GPa.", "The gap stays direct, so the least direct gap has nearly the same slope.", "A slope of under 1 eV in the volume is within the method's error, so even its sign is unsure."]}, "run_times": {"this_property": ["r²SCAN relaxation in a fixed cell, 7 runs (14 atoms, 243 k-points): from 12 s (2 steps) to 18 s (4 steps) on 16 vCPUs (AMD EPYC), summing to 1.8 min.", "r²SCAN single point with band energies, 3 runs (14 atoms, 48 k-points): from 12 s (bands at 43 k-points) to 14 s (bands at 60 k-points) on 4 vCPUs (AMD EPYC), summing to 39 s.", "Together these used 31 vCPU-minutes."]}}